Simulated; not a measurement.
{"formula": "Ca2H3Br", "space_group": "P-3m1", "property": "electric field gradients and quadrupole couplings", "method": {"name": "r²SCAN", "program": "dft", "known_error": "In our tests on 74 crystals, 83 quadrupole couplings of various elements lay typically 10% from the measured ones, and within 25% four times in five, though small ones can be far off."}, "notes": ["The gradients are for atoms at rest. Vzz is the tensor's principal value of largest size. A coupling is the size of eQVzz/h, for the isotope's tabulated quadrupole moment Q (Stone, IAEA, INDC(NDS)-0833, 2021). A site's number counts its element's sites in the structure's order.", "Our tests had no ²H.", "The remaining notes are on the crystal's structure and ground state.", "The gap in r²SCAN is typically 20 to 30% too narrow, by our tests."], "values": {"sites": {"Ca": {"Vzz_1e21_V_per_m2": 1.74, "asymmetry": 0.0, "isotope": "43Ca", "quadrupole_coupling_size_MHz": 1.72, "highest_NQR_line_MHz": 0.368}, "H1": {"Vzz_1e21_V_per_m2": -0.024, "asymmetry": 0.0, "isotope": "2H", "quadrupole_coupling_size_MHz": 0.0017, "highest_NQR_line_MHz": 0.0013}, "H2": {"Vzz_1e21_V_per_m2": -0.095, "asymmetry": 0.0, "isotope": "2H", "quadrupole_coupling_size_MHz": 0.0065, "highest_NQR_line_MHz": 0.0049}, "Br": {"Vzz_1e21_V_per_m2": 5.47, "asymmetry": 0.0, "Vzz_axis": "along c (towards a neighbouring H)", "isotope": "79Br", "quadrupole_coupling_size_MHz": 40.8, "highest_NQR_line_MHz": 20.4}}}, "structure": {"cell": {"a": 3.894, "c": 6.855}, "sites": [["Ca", "2d", "1/3", "2/3", 0.185], ["H", "1a", 0, 0, 0], ["H", "2d", "1/3", "2/3", 0.8512], ["Br", "1b", 0, 0, 0.5]], "relaxed_in": "r²SCAN", "starting_structure": "a calculated one from the Materials Project"}, "ground_state": {"method": "r²SCAN", "program": "dft", "energy_above_hull_meV_per_atom": 14, "magnetic_order": "none"}, "notes_on_the_results": {"notes": ["By Löwdin's projections, Br's p orbital along the axis of Vzz holds 1.78 electrons, and the two across it 1.84 each on average. These counts move charge from anions to cations, so they compare only between sites with like neighbours, and to about 0.03 electron. In our tests an imbalance of under 0.2 electron followed the gradient poorly."]}, "run_times": {"this_property": ["r²SCAN single point with electric field gradients (6 atoms, 450 k-points): 5 s on 4 vCPUs (AMD EPYC).", "r²SCAN single point (6 atoms, 450 k-points): 6 s on 4 vCPUs (AMD EPYC).", "Together these used 44 vCPU-seconds."]}}